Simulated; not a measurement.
{"property": "core-level binding energies and their shifts (XPS)", "surface": "Si(100)-(2×1), with one OH and one H on each dimer, and every OH on the same side of the row", "species": "triazole (1,2,4-triazole), adsorbed whole. No atom of it is within bonding distance of the surface. It donates 1 hydrogen bond and accepts 1 hydrogen bond.", "structure_from": "r²SCAN+rVV10 in our DFT code relaxed it, after a search with a learned potential. It's the lowest structure found in which the adsorbate stays whole, and its reactions, which may lead lower, weren't searched for. In that functional it lies at -0.83 eV from the clean slab and the free adsorbate.", "series": ["Core levels after adsorption of aromatic rings on Si(100)-(2×1), with one OH and one H on each dimer, and every OH on the same side of the row, changing the ring", "Core levels after adsorption of triazole on Si(100), changing how the surface is ended"], "slab": "The slab was cut from the bulk crystal, with 7 atomic layers and an H-capped back. The lowest 2 layers and their H are held. The best arrangements from annealing with the learned potential PET-MAD-S were at most 0.01 eV lower in DFT. Here its cell has 56 Si, 27 H, 4 O, 2 C and 3 N in all, on 1.18 nm², which makes 0.85 of the added species per nm². The clean face is metastable, as a rearranged form of a slab of 84 atoms lies about 0.8 eV lower in r²SCAN+rVV10.", "definition": "A binding energy is the energy that takes one electron out of that atom's core shell, with the other electrons relaxed and the nuclei held, as in the main line of an X-ray photoelectron spectrum (XPS). It counts from the clean face's vacuum level, with the substrate's own lines held where they are on the clean face, as spectra are aligned in practice. A measured spectrum counts from the sample's Fermi level, and so lies several eV lower, so it's the distances between the lines here, the substrate's included, that compare with one. A shift is this line less the other, so that a positive one is a higher binding energy. Its initial-state part is the change in the depth of the shell's Kohn–Sham level without a hole, and its final-state part is the rest, which is negative where the hole is better screened. Satellites, multiplets and vibrations are left out.", "method": "Plane-wave PAW DFT in VASP 6.6.1, in r²SCAN, HSE06 and PBEsol, all on that one structure, with a cutoff of 450 eV, real-space projectors, Gaussian smearing of 0.05 eV, a shifted 2×2 mesh, and the Coulomb kernel cut off across the vacuum. The PAW files are Si_GW, H, O, C and N_GW. Each energy is the difference of two self-consistent total energies, with and without the hole (ΔSCF). The hole is spherical and has no spin, and the rest of the core is frozen. The runs have no spin. The electron leaves the slab. Our own classical correction turns the thin slab, with a hole in every cell, into a thick solid with one hole. It treats the hole as a charge in a layered dielectric (after Komsa and Pasquarello, Phys. Rev. Lett. 110, 095505, 2013), whose permittivity is the slab's own answer to a field in r²SCAN. With a hole the bands' fillings are held, with few or no empty bands, so VASP's warnings of too few bands and of their order are expected. The energy is minimised until a step gains under 3 meV, or for at most 16 steps (twice, if those still gain over 30), in PBEsol from the ground state's orbitals, and then in each other functional from the last one's. That aims at the state which grows out of the ground state, though where the hole pulls an empty level down, electrons can drift into it. HSE06 took one point of that mesh, plus r²SCAN's change from there to the whole mesh. Charges are Bader's, from critic2, and count the hole's own. They're only a rough guide to a shift, since a hole makes its atom's basin swell, and the border between two atoms of one element moves easily. So a species' gain of Bader electrons overstates what the hole draws from the slab, most of all where its atom is bonded to the surface. A bond here is a distance within about 0.4 Å of the sum of two covalent radii.", "scale": "The calculation gives only differences, so each functional is made to match one measured line of each element, which no shift depends on: N 1s at 405.52 eV in NH3 gas (as given by Jana and Herbert, 2023); C 1s at 290.84 eV in CH4 gas (as given by Wang and Chong, 2025); Si 2p3/2 at 107.1 eV in SiH4 gas (our estimate from the 107.3 eV that Ozaki et al., 2016 give for Si 2p, which we take for the doublet's centre).", "known_errors": "Our lab check was on bare and ended faces of Si, Ge, diamond and SiC, small organic molecules on Si and Ge, and bare III–V faces. r²SCAN missed 31 measured shifts between two lines of one element in one sample by 0.12 eV on average, or 25% of their mean size (HSE06 by 0.12 eV and PBEsol by 0.14 eV), and by 0.6 at most, and had the right sign in 24 of the 25 of 0.2 eV or more. It missed 6 distances between lines of unlike elements by 0.17 eV on average, or 0.06% (HSE06 by 0.16 eV and PBEsol by 0.24 eV), and by 0.3 at most. In a change of those from one species or surface to another it missed by 0.23 eV, or 25% of the changes' mean size. That met our own marks. On the molecules by which we chose the PAW files, r²SCAN's shifts differed on average from those of all-electron PySCF, whose whole core relaxes, by 0.04 eV for N (1%; 8 molecules; 0.02 eV in the final-state part alone), 0.05 eV for C (1%; 10 molecules; 0.03 eV in the final-state part alone) and 0.18 eV for Si (7%; 6 molecules; 0.11 eV in the final-state part alone). In tests on a few insulators and semiconductors, a line moved by 0.03 eV on average and 0.16 at most with the holes twice as far apart, at the same coverage (21 holes, in PBEsol); by 0.03 eV on average and 0.10 at most with a thicker slab (9 holes, in PBEsol); by 0.01 eV on average and 0.08 at most with a finer k-mesh (15 holes, in PBEsol); by 0.03 eV on average and 0.13 at most with a cutoff of 600 eV and exact projectors (9 holes, in r²SCAN). No shift of a surface species from a free molecule was checked against measurements, and such a one also has the error of the face's vacuum level. The lines are for this coverage, and include the field of the species in the other cells. In three PBEsol tests outside metals, a quarter of the coverage moved a line by 0.14 to 0.37 eV, or 14 to 27% of the species' change to the vacuum level. A line also depends on its structure: bonds 0.02 Å shorter moved one molecule's Hf 4f by 0.22 eV.", "substrate": {"about": "Its own lines are of a hole on one atom near the clean slab's middle, which is only 6 Å under its outermost atoms, moved by their initial-state shifts to the mean of that element's atoms there.", "binding_energy_eV": {"Si 2p3/2": {"r²SCAN": 103.57, "HSE06": 103.68, "PBEsol": 103.71}}, "standard_deviation_of_those_atoms'_levels_in_r²SCAN_eV": {"Si": 0.15}, "electronic_permittivity_in_the_slab's_middle_in_r²SCAN": 11.4, "change_of_the_vacuum_level_from_the_clean_face's_in_r²SCAN_eV": 0.24}, "lines": [{"line": "N 1s", "atom": "N1", "which_is": "N in triazole (which has no bond to the surface), bonded to C and N", "atoms_like_it_with_itself": 1, "bond_lengths_ang": {"C": [1.32], "N": [1.35]}, "hydrogen_bonds": ["accepted from O, 1.69 Å from the H"], "height_over_the_clean_face's_outermost_heavy_atom_ang": 1.4, "binding_energy_eV": {"r²SCAN": 404.65, "HSE06": 404.7, "PBEsol": 404.75}, "shifts": [{"from": "free triazole's N bonded to C and N", "eV": {"r²SCAN": -1.15, "HSE06": -1.18, "PBEsol": -1.17}, "initial-state_part_in_r²SCAN_eV": 0.37, "final-state_part_in_r²SCAN_eV": -1.52}], "in_r²SCAN": {"bader_charge_without_and_with_the_hole_e": [-0.77, -0.77], "species'_gain_of_bader_electrons_with_the_hole": 0.11, "correction_for_the_hole's_images_already_included_eV": 3.17}}, {"line": "C 1s", "atom": "C2", "which_is": "C in triazole (which has no bond to the surface), bonded to H and 2 N", "atoms_like_it_with_itself": 1, "bond_lengths_ang": {"H": [1.08], "N": [1.32, 1.35]}, "height_over_the_clean_face's_outermost_heavy_atom_ang": 2.1, "binding_energy_eV": {"r²SCAN": 291.01, "HSE06": 291.12, "PBEsol": 291.01}, "shifts": [{"from": "free triazole's C bonded to H and 2 N (the one at 292.12 eV in r²SCAN, 1.32 and 1.36 Å from its heavy neighbours)", "eV": {"r²SCAN": -1.1, "HSE06": -1.09, "PBEsol": -1.15}, "initial-state_part_in_r²SCAN_eV": 0.24, "final-state_part_in_r²SCAN_eV": -1.34}], "in_r²SCAN": {"bader_charge_without_and_with_the_hole_e": [1.09, -0.2], "species'_gain_of_bader_electrons_with_the_hole": 0.09, "correction_for_the_hole's_images_already_included_eV": 3.22}}, {"line": "C 1s", "atom": "C3", "which_is": "C in triazole (which has no bond to the surface), bonded to H and 2 N", "atoms_like_it_with_itself": 1, "bond_lengths_ang": {"H": [1.08], "N": [1.32, 1.34]}, "height_over_the_clean_face's_outermost_heavy_atom_ang": 2.2, "binding_energy_eV": {"r²SCAN": 291.44, "HSE06": 291.55, "PBEsol": 291.41}, "shifts": [{"from": "free triazole's C bonded to H and 2 N (the one at 292.76 eV in r²SCAN, 1.32 and 1.34 Å from its heavy neighbours)", "eV": {"r²SCAN": -1.33, "HSE06": -1.31, "PBEsol": -1.36}, "initial-state_part_in_r²SCAN_eV": 0.0, "final-state_part_in_r²SCAN_eV": -1.33}], "in_r²SCAN": {"bader_charge_without_and_with_the_hole_e": [1.09, -0.19], "species'_gain_of_bader_electrons_with_the_hole": 0.09, "correction_for_the_hole's_images_already_included_eV": 3.22}}, {"line": "N 1s", "atom": "N4", "which_is": "N in triazole (which has no bond to the surface), bonded to H, C and N", "atoms_like_it_with_itself": 1, "bond_lengths_ang": {"H": [1.03], "C": [1.34], "N": [1.35]}, "hydrogen_bonds": ["donated to O, 1.79 Å from the H"], "height_over_the_clean_face's_outermost_heavy_atom_ang": 1.4, "binding_energy_eV": {"r²SCAN": 405.91, "HSE06": 405.95, "PBEsol": 405.94}, "shifts": [{"from": "free triazole's N bonded to H, C and N", "eV": {"r²SCAN": -1.73, "HSE06": -1.73, "PBEsol": -1.77}, "initial-state_part_in_r²SCAN_eV": -0.21, "final-state_part_in_r²SCAN_eV": -1.52}], "in_r²SCAN": {"bader_charge_without_and_with_the_hole_e": [-0.94, -0.98], "species'_gain_of_bader_electrons_with_the_hole": 0.11, "correction_for_the_hole's_images_already_included_eV": 3.15}}, {"line": "N 1s", "atom": "N5", "which_is": "N in triazole (which has no bond to the surface), bonded to 2 C", "atoms_like_it_with_itself": 1, "bond_lengths_ang": {"C": [1.32, 1.35]}, "height_over_the_clean_face's_outermost_heavy_atom_ang": 2.6, "binding_energy_eV": {"r²SCAN": 403.76, "HSE06": 403.82, "PBEsol": 403.82}, "shifts": [{"from": "free triazole's N bonded to 2 C", "eV": {"r²SCAN": -1.25, "HSE06": -1.23, "PBEsol": -1.29}, "initial-state_part_in_r²SCAN_eV": 0.06, "final-state_part_in_r²SCAN_eV": -1.31}], "in_r²SCAN": {"bader_charge_without_and_with_the_hole_e": [-1.25, -1.1], "species'_gain_of_bader_electrons_with_the_hole": 0.09, "correction_for_the_hole's_images_already_included_eV": 3.24}}], "agreement_of_the_functionals": {"shifts_whose_sign_they_agree_on": 5, "shifts_whose_sign_they_disagree_on": 0, "their_mean_span": "0.05 eV, or 4% of the shifts' mean size"}, "structure": {"about": "In Å, with z along the outward normal. The atoms with lines are numbered, and the rest of the species and the slab's nearest atoms follow.", "cell_ang": [[10.872, 0.0, 0.0], [0.0, 10.872, 0.0], [0.0, 0.0, 24.0]], "atoms": ["N1 0.00 0.00 0.00", "C2 -1.02 0.38 0.75", "C3 0.27 2.02 0.79", "N4 0.82 1.07 0.04", "N5 -0.90 1.63 1.26", "H -1.87 -0.26 0.92", "H 0.74 2.98 0.97", "H 1.72 1.05 -0.47", "H 0.16 -1.45 -0.86", "O 3.25 0.95 -1.38", "H 3.90 1.62 -1.12", "H 0.18 3.68 -1.52", "O 0.15 -2.33 -1.33", "H -2.59 0.93 -1.51", "Si 3.56 0.33 -2.92"]}, "run_times": ["the ground state of a slab in VASP, in PBEsol and then r²SCAN, with its answer to a field (92 atoms): 687 s on 16 vCPUs (AMD EPYC).", "the ground state of a slab in VASP, in PBEsol and then r²SCAN and then HSE06 (92 atoms): 705 s on 16 vCPUs (AMD EPYC).", "a core hole of a slab in VASP, in PBEsol and then r²SCAN, 5 runs (92 atoms): 210 to 373 s each on 16 vCPUs (AMD EPYC, Intel Xeon).", "a core hole of a slab in VASP, in PBEsol and then r²SCAN and then HSE06, 5 runs (92 atoms): 330 to 429 s each on 16 vCPUs (AMD EPYC)."]}